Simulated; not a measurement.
{"series": "The ions of Hf(OH)X3, in the gas", "what_changes": "the ligand X", "about": "These values are gathered from the members' own records, and the series may have further members that aren't given here. A pair of members is compared in the methods that have both. The methods disagree on it if two put it in opposite orders, each by more than any stated margin, and it's otherwise too close to tell if one is within that margin. Signs are counted likewise. A percentage is null where the mean size is within the margin. Agreement between methods doesn't show that they're right.", "quantities": [{"quantity": "the vertical ionisation energy, in eV", "methods_and_checks": ["Single points in PySCF, in a triple-zeta basis with diffuse functions (quadruple zeta for CCSD(T)), on ωB97X-D3(BJ) structures, with a shared spin–orbit shift and, unless the value is vertical, zero-point energy. A member may never have been made. The check that follows covers only the members that are marked as within it. On 24 measured vertical ionisation energies of transition metals' compounds (d⁰ and d¹⁰ halides and oxides, metallocenes and two carbonyls), ωB97M-V is off by a mean of 0.22 eV (2.3%), which passes the limit of 5% that was set beforehand, as do its trends."], "members": [{"member": "HfF3(OH) (X = F)", "ωB97M-V": 12.95, "PBE0-D3(BJ)": 12.72, "r²SCAN-D4": 12.42, "B2GP-PLYP-D3(BJ)": 12.99, "CCSD(T)": 13.05}, {"member": "HfCl3(OH) (X = Cl)", "ωB97M-V": 11.66, "PBE0-D3(BJ)": 11.18, "r²SCAN-D4": 10.92, "B2GP-PLYP-D3(BJ)": 11.5, "CCSD(T)": 11.74}, {"member": "Hf(NMe2)3(OH) (X = NMe2, dimethylamido)", "ωB97M-V": 7.81, "PBE0-D3(BJ)": 7.38, "r²SCAN-D4": 7.06, "B2GP-PLYP-D3(BJ)": 7.79}], "agreement": {"margin": 0.05, "all methods": {"on_each_member's_sign": {"agree": 3, "disagree": 0}, "on_each_pair's_order": {"agree": 3, "disagree": 0}}, "PBE0-D3(BJ) against ωB97M-V": {"on_each_member's_sign": {"agree": 3, "disagree": 0}, "on_each_pair's_order": {"agree": 3, "disagree": 0}, "mean_difference": -0.38, "mean_absolute_difference_as_percent_of_the_mean_size": 3.5, "mean_absolute_difference_in_changes_between_members_as_percent_of_their_mean_size": 4.9}, "r²SCAN-D4 against ωB97M-V": {"on_each_member's_sign": {"agree": 3, "disagree": 0}, "on_each_pair's_order": {"agree": 3, "disagree": 0}, "mean_difference": -0.673, "mean_absolute_difference_as_percent_of_the_mean_size": 6.2, "mean_absolute_difference_in_changes_between_members_as_percent_of_their_mean_size": 4.3}, "B2GP-PLYP-D3(BJ) against ωB97M-V": {"on_each_member's_sign": {"agree": 3, "disagree": 0}, "on_each_pair's_order": {"agree": 3, "disagree": 0}, "mean_difference": -0.0467, "mean_absolute_difference_as_percent_of_the_mean_size": 0.7, "mean_absolute_difference_in_changes_between_members_as_percent_of_their_mean_size": 3.9}, "CCSD(T) against ωB97M-V": {"on_each_member's_sign": {"agree": 2, "disagree": 0}, "on_each_pair's_order": {"agree": 1, "disagree": 0}, "mean_difference": 0.09, "mean_absolute_difference_as_percent_of_the_mean_size": 0.7, "mean_absolute_difference_in_changes_between_members_as_percent_of_their_mean_size": 1.6}}}, {"quantity": "the adiabatic ionisation energy, in eV", "methods_and_checks": ["Single points in PySCF, in a triple-zeta basis with diffuse functions (quadruple zeta for CCSD(T)), on ωB97X-D3(BJ) structures, with a shared spin–orbit shift and, unless the value is vertical, zero-point energy. A member may never have been made. Each ion has the lowest form that any start reached. Other isomers weren't searched for, and may lie lower. The check that follows covers only the members that are marked as within it. On 23 measured adiabatic ionisation energies of transition metals' compounds (small oxides, carbonyls, Cp compounds and three monofluorides), ωB97M-V is off by a mean of 0.22 eV (2.9%), which passes the limit of 5% that was set beforehand, as do its trends."], "members": [{"member": "HfF3(OH) (X = F)", "ωB97M-V": 12.0, "PBE0-D3(BJ)": 11.89, "r²SCAN-D4": 11.87, "B2GP-PLYP-D3(BJ)": 12.03, "CCSD(T)": 12.06}, {"member": "HfCl3(OH) (X = Cl)", "ωB97M-V": 11.06, "PBE0-D3(BJ)": 10.88, "r²SCAN-D4": 10.85, "B2GP-PLYP-D3(BJ)": 11.06, "CCSD(T)": 11.17}, {"member": "Hf(NMe2)3(OH) (X = NMe2, dimethylamido)", "ωB97M-V": 7.09, "PBE0-D3(BJ)": 6.86, "r²SCAN-D4": 6.72, "B2GP-PLYP-D3(BJ)": 7.04}], "agreement": {"margin": 0.05, "all methods": {"on_each_member's_sign": {"agree": 3, "disagree": 0}, "on_each_pair's_order": {"agree": 3, "disagree": 0}}, "PBE0-D3(BJ) against ωB97M-V": {"on_each_member's_sign": {"agree": 3, "disagree": 0}, "on_each_pair's_order": {"agree": 3, "disagree": 0}, "mean_difference": -0.173, "mean_absolute_difference_as_percent_of_the_mean_size": 1.7, "mean_absolute_difference_in_changes_between_members_as_percent_of_their_mean_size": 2.4}, "r²SCAN-D4 against ωB97M-V": {"on_each_member's_sign": {"agree": 3, "disagree": 0}, "on_each_pair's_order": {"agree": 3, "disagree": 0}, "mean_difference": -0.237, "mean_absolute_difference_as_percent_of_the_mean_size": 2.4, "mean_absolute_difference_in_changes_between_members_as_percent_of_their_mean_size": 4.9}, "B2GP-PLYP-D3(BJ) against ωB97M-V": {"on_each_member's_sign": {"agree": 3, "disagree": 0}, "on_each_pair's_order": {"agree": 3, "disagree": 0}, "mean_difference": -0.00667, "mean_absolute_difference_as_percent_of_the_mean_size": 0.3, "mean_absolute_difference_in_changes_between_members_as_percent_of_their_mean_size": 1.6}, "CCSD(T) against ωB97M-V": {"on_each_member's_sign": {"agree": 2, "disagree": 0}, "on_each_pair's_order": {"agree": 1, "disagree": 0}, "mean_difference": 0.085, "mean_absolute_difference_as_percent_of_the_mean_size": 0.7, "mean_absolute_difference_in_changes_between_members_as_percent_of_their_mean_size": 5.3}}}, {"quantity": "the adiabatic electron affinity, in eV", "methods_and_checks": ["Single points in PySCF, in a triple-zeta basis with diffuse functions (quadruple zeta for CCSD(T)), on ωB97X-D3(BJ) structures, with a shared spin–orbit shift and, unless the value is vertical, zero-point energy. A member may never have been made. Each ion has the lowest form that any start reached. Other isomers weren't searched for, and may lie lower. The check that follows covers only the members that are marked as within it. On 36 measured adiabatic electron affinities of transition metals' compounds (mostly oxides and carbonyls, with only two halides), ωB97M-V is off by a mean of 0.20 eV (9.8%), which passes the limit of 12% that was set beforehand, as do its trends."], "members": [{"member": "HfF3(OH) (X = F)", "ωB97M-V": 0.0, "PBE0-D3(BJ)": 0.06, "r²SCAN-D4": 0.08, "B2GP-PLYP-D3(BJ)": 0.03, "CCSD(T)": 0.07}, {"member": "HfCl3(OH) (X = Cl)", "ωB97M-V": 0.66, "PBE0-D3(BJ)": 0.64, "r²SCAN-D4": 0.66, "B2GP-PLYP-D3(BJ)": 0.59, "CCSD(T)": 0.65}, {"member": "Hf(NMe2)3(OH) (X = NMe2, dimethylamido)", "note": "In ωB97M-V the anion lies above the neutral and a free electron, so it's at best metastable. Hf(NMe2)3(OH)⁻ holds its electron so weakly that more diffuse functions might bind it markedly more.", "ωB97M-V": -0.69, "PBE0-D3(BJ)": -0.54, "r²SCAN-D4": -0.48, "B2GP-PLYP-D3(BJ)": -0.64}], "agreement": {"margin": 0.05, "all methods": {"on_each_member's_sign": {"agree": 2, "disagree": 0, "too_close_to_tell": 1}, "on_each_pair's_order": {"agree": 3, "disagree": 0}}, "PBE0-D3(BJ) against ωB97M-V": {"on_each_member's_sign": {"agree": 2, "disagree": 0, "too_close_to_tell": 1}, "on_each_pair's_order": {"agree": 3, "disagree": 0}, "mean_difference": 0.0633, "mean_absolute_difference_as_percent_of_the_mean_size": 17.0, "mean_absolute_difference_in_changes_between_members_as_percent_of_their_mean_size": 12.6}, "r²SCAN-D4 against ωB97M-V": {"on_each_member's_sign": {"agree": 2, "disagree": 0, "too_close_to_tell": 1}, "on_each_pair's_order": {"agree": 3, "disagree": 0}, "mean_difference": 0.0967, "mean_absolute_difference_as_percent_of_the_mean_size": 21.5, "mean_absolute_difference_in_changes_between_members_as_percent_of_their_mean_size": 15.6}, "B2GP-PLYP-D3(BJ) against ωB97M-V": {"on_each_member's_sign": {"agree": 2, "disagree": 0, "too_close_to_tell": 1}, "on_each_pair's_order": {"agree": 3, "disagree": 0}, "mean_difference": 0.00333, "mean_absolute_difference_as_percent_of_the_mean_size": 11.1, "mean_absolute_difference_in_changes_between_members_as_percent_of_their_mean_size": 8.9}, "CCSD(T) against ωB97M-V": {"on_each_member's_sign": {"agree": 1, "disagree": 0, "too_close_to_tell": 1}, "on_each_pair's_order": {"agree": 1, "disagree": 0}, "mean_difference": 0.03, "mean_absolute_difference_as_percent_of_the_mean_size": 12.1, "mean_absolute_difference_in_changes_between_members_as_percent_of_their_mean_size": 12.1}}}, {"quantity": "the peak of the total cross section for ionisation by electrons, in Å²", "methods_and_checks": ["The binary-encounter-Bethe (BEB) model, on PySCF's Hartree–Fock orbitals with its threshold moved to DFT's ionisation energy, or on G₀W₀'s levels from ωB97X-D3(BJ). Both have core potentials beyond Ne. On 1 measured peak cross section of a transition metal's compound, BEB on Hartree–Fock's levels is off by 0.30 Å² (2.0%), but that is too few to judge."], "members": [{"member": "HfF3(OH) (X = F)", "BEB on Hartree–Fock's levels": 7.84, "BEB on G₀W₀'s levels": 9.17}, {"member": "HfCl3(OH) (X = Cl)", "BEB on Hartree–Fock's levels": 14.0, "BEB on G₀W₀'s levels": 15.9}, {"member": "Hf(NMe2)3(OH) (X = NMe2, dimethylamido)", "BEB on Hartree–Fock's levels": 29.7, "BEB on G₀W₀'s levels": 33.7}], "agreement": {"BEB on G₀W₀'s levels against BEB on Hartree–Fock's levels": {"on_each_member's_sign": {"agree": 3, "disagree": 0}, "on_each_pair's_order": {"agree": 3, "disagree": 0}, "mean_difference": 2.41, "mean_absolute_difference_as_percent_of_the_mean_size": 14.0, "mean_absolute_difference_in_changes_between_members_as_percent_of_their_mean_size": 12.2}}}, {"quantity": "the mean static electronic polarisability, in Å³", "methods_and_checks": ["ωB97M-V without its VV10 term, in PySCF, with all electrons in x2c-TZVPPall and diffuse functions. The polarisability is the electronic part alone, from the dipole in small static fields. The check that follows covers only the members that are marked as within it. On 16 measured polarisabilities (of hydrides, halides, three metallocenes and OsO4), ωB97M-V is off by a mean of 0.31 Å³ (3.6%), which passes the limit of 6% that was set beforehand, as do its trends."], "members": [{"member": "HfF3(OH) (X = F)", "ωB97M-V": 5.82}, {"member": "HfCl3(OH) (X = Cl)", "ωB97M-V": 12.5}, {"member": "Hf(NMe2)3(OH) (X = NMe2, dimethylamido)", "ωB97M-V": 22.6}]}]}